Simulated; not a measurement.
{"material": "amorphous Si₆₁B₃₉ oxynitride with 32% N", "nominal_atomic_percent": {"B": 15.26, "N": 19.48, "O": 41.4, "Si": 23.87}, "how_its_cells_were_made": "The learned potential PET-MAD-S 1.6 cooled 6 melts of about 98 atoms (starting temperature 3800 to 4500 K) at 110 to 120 K/ps, with its pressure corrected to DFT's, to 45% of their starting temperature, and then to 300 K in a few ps. VASP, in r²SCAN+rVV10 without spin, then relaxed each glass's atoms and volume at 0 K. Springs kept the hot anions from pairing. So fast a quench leaves more disorder than a real glass has, and the composition may really crystallise or unmix.", "caution": "Some of these results are doubtful; see the notes after them.", "cell": "Number 2 of 6. One cell's values scatter about the glass's.", "atoms_in_the_cell": {"B": 15, "N": 19, "O": 42, "Si": 24}, "structure": {"method": "A learned potential's quench, last relaxed in r²SCAN+rVV10 by our DFT code.", "cubic_cell_side_angstrom": 11.0, "positions_angstrom": {"B": [[5.32, 0.02, 1.91], [8.32, 3.77, 2.35], [5.05, 3.37, 0.7], [10.82, 3.82, 10.62], [2.28, 9.87, 7.4], [1.75, 10.82, 5.33], [5.29, 9.74, 8.22], [1.19, 7.3, 2.47], [0.65, 5.42, 10.28], [6.09, 0.68, 7.14], [5.31, 7.42, 2.08], [6.29, 4.57, 9.81], [3.55, 3.52, 7.29], [3.86, 4.82, 5.08], [1.34, 9.4, 1.58]], "N": [[4.79, 3.48, 2.15], [10.71, 5.14, 0.3], [1.26, 8.05, 1.24], [2.76, 10.84, 6.38], [9.24, 2.71, 4.96], [5.12, 0.16, 8.11], [5.42, 8.1, 0.79], [3.46, 4.55, 8.34], [10.73, 1.81, 2.68], [1.37, 10.63, 1.9], [1.51, 6.38, 9.69], [10.05, 2.65, 10.81], [9.49, 10.47, 9.0], [6.33, 5.22, 8.57], [2.7, 5.64, 4.78], [7.23, 4.67, 2.63], [5.97, 4.05, 10.92], [0.75, 4.13, 9.55], [9.68, 4.23, 2.69]], "O": [[5.42, 9.05, 7.02], [5.33, 9.04, 9.38], [4.15, 2.37, 0.27], [4.1, 7.02, 2.59], [9.42, 0.29, 0.79], [6.47, 7.25, 2.8], [9.46, 8.24, 5.36], [2.86, 8.62, 7.43], [7.95, 1.35, 9.91], [1.66, 0.76, 4.36], [3.85, 3.81, 5.99], [8.2, 6.23, 4.52], [6.46, 2.81, 4.29], [8.53, 3.99, 8.94], [4.4, 6.59, 9.74], [10.81, 6.08, 5.32], [8.22, 2.49, 1.85], [4.55, 6.61, 7.04], [10.67, 8.55, 7.49], [0.71, 3.76, 4.55], [7.6, 9.74, 10.86], [5.36, 1.31, 6.14], [0.85, 9.74, 5.38], [3.3, 2.23, 7.61], [7.45, 0.6, 7.16], [0.26, 8.75, 10.08], [7.26, 3.74, 6.59], [1.3, 10.29, 8.26], [9.71, 10.73, 6.33], [6.34, 10.16, 2.37], [8.69, 5.97, 7.02], [1.84, 7.83, 3.55], [0.55, 6.14, 2.61], [3.98, 8.09, 4.99], [8.98, 6.65, 1.97], [1.26, 4.93, 7.01], [2.97, 8.62, 10.38], [4.52, 0.83, 2.61], [5.03, 5.02, 4.36], [2.28, 2.16, 2.27], [9.59, 1.9, 8.0], [5.2, 10.81, 0.54]], "Si": [[9.66, 1.82, 1.33], [7.72, 3.0, 5.25], [5.82, 4.0, 3.34], [9.01, 0.44, 7.6], [3.82, 2.11, 1.87], [7.78, 4.79, 7.71], [1.24, 1.01, 2.79], [9.31, 6.62, 5.61], [4.68, 5.74, 8.39], [3.98, 0.89, 6.99], [10.91, 9.55, 8.74], [4.19, 8.11, 6.58], [8.62, 10.92, 10.43], [10.22, 5.58, 1.86], [1.11, 5.1, 5.39], [10.38, 3.11, 3.82], [1.81, 4.98, 8.55], [1.54, 7.87, 10.52], [10.44, 9.31, 6.05], [7.73, 6.27, 2.96], [4.49, 8.07, 10.35], [3.21, 7.09, 3.97], [6.29, 9.59, 0.79], [9.03, 2.5, 9.42]]}}, "density": {"method": "The volume that VASP's r²SCAN+rVV10 gave after the learned potential's quench.", "known_error": "It was 4% from the measured density (root mean square) in 45 oxide glasses and dense films.", "g_per_cm3": 2.21}, "thermal_conductivity": {"method": "Calculated by the harmonic theory of Allen and Feldman, in r²SCAN+rVV10 without spin, by our plane-wave PAW DFT code. That relaxed the cell's atoms again at its volume, to 0.003 eV/Å, and found its force constants by perturbation theory, at 500 eV and Γ. They were interpolated to 4×4×4 wavevectors, with the long-ranged forces of the Born charges. A mode's diffusivity sums its couplings to the others by the heat flux, and we gave that sum's delta function a Gaussian's standard deviation of 1.8 meV, which is four spacings of the lower half of the modes. The modes have Bose–Einstein statistics, and the structure is frozen at every temperature. Anharmonicity, the long free paths of sound waves, any electrons' heat and a film's interfaces are left out.", "known_error": "It usually reads low, and it failed its check on films. For about 55 bulk oxide glasses at room temperature, it gave a median 0.8 of the measured value, and 0.65 to 1.1 for eight in ten. About a quarter of those were measured as diffusivities, which we multiplied by our own heat capacities. For 19 oxide and nitride films the median was 0.8 too, but that range was 0.5 to 1.6, and it predicted the changes between one laboratory's films no better than assuming none. In–Zn and In–Ga–Zn oxides read 0.45 to 0.75, and no oxide of Hf or Zr could be checked. Other temperatures are nearly unchecked, and the cold values can be much lower still, as Si₃N₄'s was at 100 K.", "at_300_k_w_per_m_k": 0.867, "along_x_y_and_z_at_300_k_w_per_m_k": [0.893, 0.797, 0.912], "by_temperature_w_per_m_k": {"100 K": 0.392, "150 K": 0.568, "200 K": 0.697, "250 K": 0.793, "300 K": 0.867, "400 K": 0.971, "500 K": 1.04, "600 K": 1.08}}, "dielectric_response": {"method": "Perturbation theory in r²SCAN+rVV10 by our DFT code, on a shifted 2×2×2 mesh, with the ions' part from the harmonic modes at Γ. One soft mode can dominate that part in a cell.", "known_error": "These weren't themselves checked against measurements. In 356 oxide cells both constants were a median 2% above those of a method in VASP, whose static constant erred by about 25% against measured oxides. That one was 1.6 to 1.8 times too high for five of nine films with much La or Zr, and only 0.4 to 0.6 of the four highest measured constants, those of Nb₂O₅, SrTa₂O₆, LaLuO₃ and a bismuth borate.", "electronic_dielectric_constant": 2.53, "static_dielectric_constant": 4.42, "mean_born_charges_e": {"B": 1.98, "N": -1.96, "O": -1.67, "Si": 3.24}}, "notes_on_the_results": {"caution": ["In this cell, as last relaxed in r²SCAN+rVV10 by our DFT code, boron has only two neighbours within 2 Å at 2 of 15 sites. The learned potential's fast quench often leaves such atoms, which a real glass needn't have. In r²SCAN+rVV10, cells with them typically have a harmonic mode at 1,800 to 2,100 cm⁻¹, which cells without them lack."]}, "run_times": ["r²SCAN+rVV10 relaxation, perturbation theory with a field and Allen–Feldman sums in our DFT code (100 atoms): 377 s on 16 vCPUs (AMD EPYC)."]}